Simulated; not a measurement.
{"formula": "BaZnCoF6", "space_group": "C2/c", "property": "magnetic ground state among collinear orders", "method": {"name": "r²SCAN+U (U = 2.3 eV on Co)", "program": "dft", "known_error": "On oxides and halides with a U in our tests, it told rightly whether a magnet has a net moment or is an antiferromagnet in 158 of 184, missed measured ordered moments by 0.3 μB on average, and gave an order to 10 of 11 that really have none. Its competing phases and elements may have used any of our builds. Put on one zero, their energies agreed within 0.13 meV per atom in nine of ten, but about one magnetic run in fifty ended in another state."}, "notes": ["The moments are spins alone, and a site's is that within a sphere whose radius is about 0.4 of its atom's shortest bond.", "The crystal's structure is within 0.1 Å of space group P-31c.", "In our tests on five chlorides and bromides, the gap in r²SCAN with a U was up to 1.5 eV too narrow. We have tested no fluoride, whose gap may be several eV too narrow.", "With a U, an order of the d orbitals can distort a crystal far more than it really does."], "caution": "Some of these results are doubtful; see the notes after them.", "structure": {"cell": {"a": 5.361, "b": 9.357, "c": 11.15, "beta": 90.06}, "sites": [["Ba", "4a", 0, 0, 0], ["Zn", "4e", 0, 0.3345, 0.25], ["Co", "4e", 0, 0.6669, 0.25], ["F", "8f", 0.1158, 0.4994, 0.3541], ["F", "8f", 0.1855, 0.1888, 0.3522], ["F", "8f", 0.1883, 0.1879, 0.852]], "relaxed_in": "r²SCAN+U (U = 2.3 eV on Co)", "starting_structure": "a calculated one from the Alexandria database"}, "values": {"magnetic_order": "ferromagnetic", "kind_of_order_is_decided_in_this_method": false, "net_moment_μB_per_formula_unit": 3.0, "magnetisation_T": 0.25, "site_moments_μB": {"Co": 2.64}, "list_of_orders": [{"order": "spins opposed in none of the Co–Co pairs at 5.36 Å, all at 5.39 Å and 1/3 at 6.38 Å", "energy_meV_per_magnetic_atom": -0.1}, {"order": "spins opposed in none of the Co–Co pairs at 5.36 Å, all at 5.39 Å and half at 6.38 Å", "energy_meV_per_magnetic_atom": -0.1}, {"order": "spins opposed in none of the Co–Co pairs at 5.36 Å, all at 5.39 Å and 2/3 at 6.38 Å", "energy_meV_per_magnetic_atom": 0.0}, {"order": "spins opposed in all of the Co–Co pairs at 5.36 Å, half at 5.39 Å and 1/3 at 6.38 Å", "energy_meV_per_magnetic_atom": 0.0}, {"order": "parallel spins", "energy_meV_per_magnetic_atom": 0}]}, "ground_state": {"method": "r²SCAN+U", "program": "dft", "energy_above_hull_meV_per_atom": 29}, "notes_on_the_results": {"notes": ["By their coarse meshes of k-points, the list's energies can be several meV off.", "The lowest orders that were compared lie within 1 meV per magnetic atom of each other, so in this method the crystal would order only below about 10 K, if at all, unless other pairs of spins couple more strongly.", "The crystal's relaxation began in space group P-31c with 18 atoms in the primitive cell, and didn't keep that symmetry.", "The magnetic order is undecided, since the lowest states are too close to rank with confidence. One of them has opposed spins and no net moment, and the values are for another.", "This is the lowest state found from 11 collinear starts. The list's distances and energies, per Co, are from rougher runs with fewer k-points, on the structure relaxed from parallel spins. The differences below zero are too small for those runs to tell, and the lowest had no final run. The list leaves out further states, from 0.0 up.", "The electrons with a U may settle in several states, and this is the lowest that a search found in this cell. The orbitals with a U have less symmetry than the starting structure, and the atoms were free to follow. A run that starts from free atoms' orbitals, with high parallel spins, ends instead in a metal. That lies 111 meV per atom above the lowest state that a search of the orbitals finds, with both on a starting guess that a learned potential had relaxed and DFT hadn't."]}}